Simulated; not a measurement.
{"formula": "Sr2CaMgSe4", "space_group": "P2/m", "property": "Seebeck coefficient against doping and temperature", "of": {"carriers": "electrons"}, "method": {"name": "Boltzmann equation at a constant relaxation time, on r²SCAN's bands with spin–orbit coupling and without rVV10", "program": "The DFT code and BoltzTraP2 26.3.1", "known_error": "In our only tests with gaps over 1 eV in r²SCAN, on three oxides and TiCoSb, whose gaps reach 2.2 eV, it fell short of all 14 measured coefficients, typically by a third."}, "notes": ["BoltzTraP2 interpolated the bands from 284 k-points that symmetry leaves distinct, and misses further points near the edges by about 1 meV.", "Each mass is that of one parabolic band with as many electrons and the same conductivity or Seebeck coefficient.", "The values without an axis are for grains of all orientations side by side. In so low a symmetry the axes are the conductivity's principal ones, which are found anew at each doping and temperature.", "While one sign of carrier conducts, the coefficient depends on how the relaxation time changes with energy, and not on its length. The second set of values has scattering in proportion to the density of states, which in doped crystals missed measurements by more, nearly always falling short, and sometimes had the wrong sign.", "Doping only moves the Fermi level in the static crystal's bands, which is crude at 10²¹ per cm³. Phonon drag and polarons are left out, and whether the crystal can be so doped or so heated isn't calculated.", "The remaining notes are on the crystal's structure and ground state.", "The gap in r²SCAN+rVV10 is typically 20 to 30% too narrow, by our tests."], "values": {"net_doping_per_cm3": [1e+18, 1e+19, 1e+20, 1e+21], "seebeck_coefficient_microvolt_per_K": {"300 K": [-464, -273, -118, -32], "600 K": [-575, -378, -195, -65], "900 K": [-636, -438, -247, -95]}, "seebeck_coefficient_with_scattering_by_density_of_states_microvolt_per_K": {"300 K": [-377, -196, -71, -16], "600 K": [-497, -303, -136, -35], "900 K": [-564, -368, -185, -55]}, "seebeck_coefficient_by_axis_microvolt_per_K": {"best conducting": {"300 K": [-455, -267, -118, -32], "600 K": [-575, -378, -195, -65], "900 K": [-636, -438, -247, -95]}, "second": {"300 K": [-470, -276, -118, -33], "600 K": [-576, -379, -195, -66], "900 K": [-636, -439, -248, -96]}, "third": {"300 K": [-468, -276, -119, -32], "600 K": [-574, -377, -195, -64], "900 K": [-635, -437, -247, -93]}}, "conductivity_over_relaxation_time_1e18_per_ohm_m_s": {"300 K": [0.064, 0.64, 6.2, 58], "600 K": [0.062, 0.62, 6.2, 58], "900 K": [0.061, 0.61, 6.0, 57]}, "conductivity_over_relaxation_time_by_axis_1e18_per_ohm_m_s": {"best conducting": {"300 K": [0.067, 0.65, 6.4, 59], "600 K": [0.063, 0.63, 6.3, 59], "900 K": [0.062, 0.62, 6.2, 58]}, "second": {"300 K": [0.063, 0.63, 6.2, 58], "600 K": [0.062, 0.62, 6.1, 58], "900 K": [0.061, 0.61, 6.0, 57]}, "third": {"300 K": [0.062, 0.63, 6.1, 57], "600 K": [0.062, 0.62, 6.1, 56], "900 K": [0.06, 0.6, 6.0, 56]}}, "fermi_level_above_the_conduction_band_bottom_eV": {"300 K": [-0.06, 0.0, 0.1, 0.37], "600 K": [-0.2, -0.08, 0.07, 0.36], "900 K": [-0.36, -0.18, 0.02, 0.35]}, "conductivity_mass_in_electron_masses": {"300 K": [0.44, 0.44, 0.45, 0.49], "600 K": [0.45, 0.45, 0.46, 0.49], "900 K": [0.46, 0.46, 0.47, 0.49]}, "seebeck_mass_in_electron_masses": {"300 K": [0.8, 0.82, 0.95, 1.1], "600 K": [0.94, 0.95, 0.99, 1.1], "900 K": [1.0, 1.0, 1.0, 1.1]}, "highest_power_factor_over_relaxation_time_1e10_W_per_m_K2_s": {"300 K": 8.9, "600 K": 27, "900 K": 52}, "doping_at_that_power_factor_per_cm3": {"300 K": 2e+20, "600 K": 3e+20, "900 K": 7e+20}, "seebeck_coefficient_at_that_power_factor_microvolt_per_K": {"300 K": -97, "600 K": -122, "900 K": -117}, "with_a_coefficient_of_at_least_100_microvolt_per_K": {"highest_power_factor_over_relaxation_time_1e10_W_per_m_K2_s": {"300 K": 8.9}, "doping_at_that_power_factor_per_cm3": {"300 K": 1e+20}, "seebeck_coefficient_at_that_power_factor_microvolt_per_K": {"300 K": -101}}, "gap_of_these_bands_eV": 2.5}, "structure": {"cell": {"a": 7.32, "b": 4.219, "c": 7.316, "beta": 109.53}, "sites": [["Sr", "1a", 0, 0, 0], ["Sr", "1f", 0, 0.5, 0.5], ["Ca", "1e", 0.5, 0.5, 0], ["Mg", "1g", 0.5, 0, 0.5], ["Se", "2m", 0.2692, 0, 0.7489], ["Se", "2n", 0.2759, 0.5, 0.2671]], "relaxed_in": "r²SCAN+rVV10", "starting_structure": "a calculated one from the Alexandria database"}, "ground_state": {"method": "r²SCAN+rVV10", "program": "dft", "energy_above_hull_meV_per_atom": 49, "magnetic_order": "none"}, "notes_on_the_results": {"notes": ["The bands have a gap of 2.50 eV, against a gap of 2.61 eV without spin–orbit coupling.", "Within 0.3 eV of their bottom, the conduction bands have minima at the zone-boundary point k = (0.5, 0.5, −0.5) (one valley), at Γ (one valley, 0.02 eV higher) and at the zone-boundary point k = (0.5, 0.5, −0.5) (one valley, 0.09 eV higher). Here k is in the reciprocal axes of the conventional cell. Valleys with a barrier of under 15 meV between them count as one.", "The highest power factor is sought among the dopings of 10¹⁷ to 10²¹ per cm³ that give the coefficient the carriers' own sign, and leave the Fermi level within 0.5 eV of the gap. At 300 K its coefficient is under 100 μV/K in size, so the carriers' own conduction of heat would leave a poor thermoelectric."]}, "run_times": {"this_property": ["r²SCAN single point, 2 runs (8 atoms): 10 s (48 k-points) and 21 s (200 k-points) on 4 vCPUs (AMD EPYC).", "r²SCAN single point with band energies, 2 runs (8 atoms, 48 k-points): 12 s (bands at 10 k-points) and 26 s (bands at 114 k-points) on 4 vCPUs (AMD EPYC).", "r²SCAN+SOC single point with band energies, 3 runs (8 atoms, 48 k-points): from 19 s (bands at 63 k-points) to 59 s (bands at 140 k-points) on 16 vCPUs (Intel Xeon), summing to 2.0 min.", "BoltzTraP2, band interpolation and Boltzmann transport (8 atoms, 9 bands, 284 irreducible k-points): 7 s on 4 vCPUs (Intel Xeon).", "BoltzTraP2, band interpolation and search for valleys (8 atoms, 9 bands, 284 irreducible k-points): 3 s on 4 vCPUs (Intel Xeon).", "Together these used 37 vCPU-minutes."]}}